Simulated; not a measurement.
{"formula": "NaZn2(SeO3)2(OH)", "space_group": "Pnma", "property": "relaxed structure and formation energy", "method": {"name": "r²SCAN", "program": "dft", "known_error": "On oxides and halides in our tests, it missed measured formation enthalpies by 0.07 eV per atom and volumes by 1% on average. Its competing phases and elements may have used any of our builds. Put on one zero, their energies agreed within 0.13 meV per atom in nine of ten, but about one magnetic run in fifty ended in another state."}, "notes": ["The hull is built from a list of measured and predicted phases of these elements, in the same method. Most of those were relaxed by a learned potential and then loosely by DFT, which in a few left the potential's cell as it was.", "A label such as Zn1 counts that element's sites, in the structure's order.", "Our list of phases has no other structure of this formula, so none was compared.", "The gap in r²SCAN is typically 20 to 30% too narrow, by our tests."], "values": {"formation_energy_eV_per_atom": -1.309, "energy_above_hull_meV_per_atom": 0, "cohesive_energy_eV_per_atom": 3.72, "band_gap_eV": 4.56, "gap_is_direct": true, "least_direct_gap_eV": 4.56, "density_g_per_cm3": 4.21, "volume_Å3_per_atom": 12.89, "magnetic_order": "none", "dimensions_of_bonding": 3, "is_polar": false, "nearest_neighbours_Å": {"H–O": 0.97, "Se–O": 1.7, "Zn–O": 2.03, "Na–O": 2.29}, "neighbours": {"Na": "6 O (3 at 2.29, 1 at 2.33 and 2 at 2.99 Å) [2 more O at 3.52 Å]", "Zn1": "6 O (2 at 2.03 and 4 at 2.13 Å) [ZnO₆ octahedron, angles 81 to 99°]", "Zn2": "6 O at 2.06 to 2.17 Å [ZnO₆ octahedron, angles 71 to 105°]", "H": "1 O at 0.97 Å, facing 2 O at 2.60 Å (O–H···O 136°)", "Se1 and Se2": "3 O at 1.70 to 1.73 Å [SeO₃ trigonal pyramid]", "O1": "1 Se at 1.73 Å, 2 Zn at 2.13 Å and 1 Na at 2.33 Å", "O2": "1 H at 0.97 Å and 3 Zn (2 at 2.03 and 1 at 2.10 Å)", "O3": "1 Se at 1.70 Å, 1 Zn at 2.06 Å and 1 Na at 2.29 Å", "O4": "1 Se at 1.71 Å and 2 Zn at 2.13 Å", "O5": "1 Se at 1.70 Å, 1 Zn at 2.17 Å and 2 Na at 2.29 and 2.99 Å"}, "shortest_distances_of_other_pairs_Å": {"Zn–Zn": 3.03, "Na–Se": 3.12, "Na–Zn": 3.37}, "lowest_mixture_of_other_formulas": [{"formula": "Na2Zn3(SeO3)4", "space_group": "C2/c", "share_of_atoms": 0.808, "formation_energy_eV_per_atom": -1.309}, {"formula": "Zn(OH)2", "space_group": "P2_12_12_1", "share_of_atoms": 0.192, "formation_energy_eV_per_atom": -1.282, "structure_is_from": "the Materials Project"}], "energy_above_that_mixture_meV_per_atom": -5}, "measured": ["Measured at 298 K: a = 13.332 Å, b = 6.076 Å and c = 8.326 Å (Harrison and Phillips, Acta Crystallographica C, 1999; COD 2008881). The relaxed volume is 0.6% smaller. In the measured cell, the relaxed fractional coordinates put every atom but H within 0.03 Å of its measured place, and every H within 0.23 Å. A measured place of H is often rough, above all where it was found with X-rays, which hardly see H and put it too near the atom that it is bonded to.", "Measured on NaZn2(OH)(SeO3)2 (orthorhombic): density 4.18 g/cm³ (single crystal, calculated from X-ray cell).", "Measured: volume 12.97 Å³/atom (298 K, diffraction)."], "structure": {"cell": {"a": 13.287, "b": 6.055, "c": 8.333}, "sites": [["Na", "4c", 0.2494, 0.25, 0.1269], ["Zn", "4a", 0, 0, 0], ["Zn", "4c", 0.3877, 0.25, 0.7874], ["H", "4c", 0.3417, 0.25, 0.4707], ["Se", "4c", 0.0269, 0.25, 0.3822], ["Se", "4c", 0.1707, 0.25, 0.774], ["O", "4c", 0.1096, 0.25, 0.9578], ["O", "4c", 0.4013, 0.25, 0.5369], ["O", "4c", 0.4113, 0.25, 0.0314], ["O", "8d", 0.0174, 0.0304, 0.2532], ["O", "8d", 0.245, 0.5417, 0.302]], "relaxed_in": "r²SCAN", "before_relaxation": {"source": "a measured one from the Crystallography Open Database", "space_group": "Pnma", "cell": {"a": 13.332, "b": 6.076, "c": 8.326}, "sites": [["Na", "4c", 0.2494, 0.25, 0.1276], ["Zn", "4a", 0, 0, 0], ["Zn", "4c", 0.3875, 0.25, 0.7879], ["H", "4c", 0.355, 0.25, 0.487], ["Se", "4c", 0.027, 0.25, 0.3827], ["Se", "4c", 0.1705, 0.25, 0.7742], ["O", "4c", 0.1094, 0.25, 0.9561], ["O", "4c", 0.4018, 0.25, 0.5367], ["O", "4c", 0.4122, 0.25, 0.0321], ["O", "8d", 0.0183, 0.0322, 0.2543], ["O", "8d", 0.2467, 0.5426, 0.3029]]}}, "notes_on_the_results": {"notes": ["DFT reaches this structure both by itself and after a learned potential has taken the relaxation's first steps. No distortion of lower symmetry was looked for, except any that an order of spins or orbitals brings, so the crystal may be unstable against one.", "Through its 6 O, Na shares faces with 1 Zn and 1 Se, and corners with 4 Na (Na–O–Na 154°), 4 Zn and 3 Se. Through its 6 O, Zn1 shares edges with 4 Zn, and corners with 2 Na and 4 Se. Through its 6 O, Zn2 shares a face with 1 Na, edges with 2 Zn and 1 Se, and corners with 2 Na and 3 Se. Through its 3 O, Se1 shares corners with 1 Na and 5 Zn. Through its 3 O, Se2 shares a face with 1 Na, an edge with 1 Zn, and corners with 2 Na and 2 Zn.", "The formation energy is relative to bcc Na, hcp Zn, H₂ molecules, trigonal Se and O₂ molecules.", "The relaxed crystal is itself among the listed phases, one from the Materials Project, and the Materials Project or the COD lists a sample in its space group.", "No moments survive from a start with parallel spins.", "The band gap is direct, at Γ."]}, "run_times": {"relaxation_and_ground_state": ["The learned potential PET-MAD, first guess at the structure, which DFT may not use (52 atoms): 17 s on 4 vCPUs (AMD EPYC).", "r²SCAN single point, 3 runs (52 atoms): from 17 s (18 k-points, spin-polarised) to 19 s (60 k-points) on 16 vCPUs (AMD EPYC), summing to 55 s.", "r²SCAN relaxation, 2 runs (52 atoms): 16 s (18 k-points, 5 steps) and 16 s (12 k-points, 7 steps) on 16 vCPUs (AMD EPYC).", "r²SCAN single point with band energies, 2 runs (52 atoms, 18 k-points): 13 s (bands at 4 k-points) and 26 s (bands at 36 k-points) on 16 vCPUs (AMD EPYC).", "Together these used 35 vCPU-minutes."]}}